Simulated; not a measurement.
{"material": "amorphous Si₁₇Se₈₃", "family": "selector and phase-change alloys", "design": {"base": "Se", "second": "Si", "second_percent": 17, "third": null, "third_percent": 0, "fourth": null, "fourth_percent": 0}, "nominal_atomic_percent": {"Se": 83.0, "Si": 17.0}, "method": "One cell of this glass, which learned potentials quenched from the melt and DFT then relaxed. One cell's values scatter about the glass's. The melts were cooled under a load, which was chosen to bring six trial glasses near their measured densities. So fast a quench leaves more disorder than a real glass has, and the composition may really crystallise or unmix. VASP then calculated the cells in r²SCAN+rVV10 at one k-point, without spin. A cell counts as relaxed if no force is over 0.15 eV/Å. A learned potential proposes how the ions follow a strain or a field, and directions in which it slides are pinned. That can leave one cell's modulus a fifth too high. The moduli are Voigt's averages, an upper bound. Neighbours are counted within 0.4 Å of the sum of their covalent radii but not across four-membered rings, and their means are over the atoms. The mean bond length averages each kind of bond's median. The formation energy is from the elements' crystals and molecules, whose runs had their own cutoff and k-meshes, with no correction. The electrons' responses are plain r²SCAN's. The spectrum is of independent electrons on a finer mesh, with the empty bands raised by HSE06's shift. Tauc's line is fitted where α is 100,000 to 400,000 per cm. The index is at 1550 nm, from that spectrum alone. The index leaves out the defects' absorption, below the Tauc gap or under 0.25 eV in r²SCAN. A nearly gapless cell's index can be a fifth from the others'.", "check_against_measurements": {"summary": "Against measurements on chalcogenide films and glasses, this method's mean error, and its root-mean-square error in a change, were: density 3% low and 4% (32 cases, and 1 with no value); Young's modulus 14% low and 20% (32 cases); index 7% high and 11% (18 cases); dielectric constant κ 4% high and 24% (8 cases, and 2 with no value); Tauc gap 22% low and 29% (27 cases). Over amorphous materials of all sorts, they were 1% high and 2% for 50 bond lengths, and 1% high and 13% for 53 coordination numbers. Between like materials the Tauc gap did no better than predicting no change. There were too few cases to judge dielectric constant κ. No formation energy or thermal conductivity was compared.", "properties": {"density": {"bar": "met", "least_change_taken_as_resolved": "10%"}, "Young's modulus": {"bar": "missed, with an error in a change of 20%, against a bar of 13% and 44% for predicting no change", "least_change_taken_as_resolved": "22%"}, "refractive index": {"bar": "missed, with an error in a change of 11%, against a bar of 3.5% and 22% for predicting no change", "least_change_taken_as_resolved": "13%"}, "mean bond length": {"bar": "missed, with an error in a change of 2.7% among films, against a bar of 2% and 22% for predicting no change", "least_change_taken_as_resolved": "4%"}, "mean coordination number": {"bar": "missed, with an error in a change of 13% (15% among films), against a bar of 10% and 69% for predicting no change", "least_change_taken_as_resolved": "17%"}}, "failed": {"Tauc gap, between like materials": "an error in a change of 29%, against a bar of 9% and 24% for predicting no change"}}, "atoms_in_the_cell": {"Se": 83, "Si": 17}, "density_g_per_cm3": 3.9, "youngs_modulus_gpa": 13.503, "mean_coordination": 2.34, "mean_bond_length_angstrom": 2.319, "formation_energy_ev_per_atom": -0.172, "bulk_modulus_gpa": 10.817, "shear_modulus_gpa": 5.226, "failures": [], "structure_from_the_learned_potential": {"cubic_cell_side_angstrom": 14.381, "positions_angstrom": {"Se": [[3.818, 12.802, 4.715], [6.015, 0.293, 11.242], [6.262, 12.734, 14.197], [12.278, 10.818, 5.789], [4.242, 13.1, 2.398], [4.967, 5.487, 8.948], [7.195, 9.446, 7.924], [7.039, 10.277, 5.623], [6.447, 8.586, 10.981], [0.781, 10.004, 7.698], [8.408, 4.818, 4.559], [5.244, 8.433, 0.152], [2.844, 11.017, 8.205], [3.19, 1.595, 0.161], [2.33, 14.353, 1.604], [12.232, 10.854, 12.919], [0.486, 13.627, 6.76], [5.152, 3.648, 2.417], [5.545, 13.061, 7.749], [5.046, 6.142, 14.357], [11.907, 6.812, 7.327], [0.403, 5.22, 13.739], [1.491, 4.303, 10.138], [13.563, 12.856, 13.1], [8.982, 2.574, 4.894], [0.918, 11.301, 4.031], [9.761, 9.353, 1.217], [11.577, 3.989, 9.557], [12.199, 13.819, 3.685], [1.179, 3.043, 6.175], [5.908, 10.884, 10.972], [13.189, 8.463, 2.862], [1.692, 1.696, 4.256], [1.792, 7.952, 0.771], [1.774, 10.707, 11.44], [14.02, 1.141, 9.749], [8.981, 11.421, 1.976], [14.021, 1.862, 1.134], [8.675, 5.062, 12.08], [8.721, 8.363, 11.512], [3.684, 8.936, 1.838], [4.791, 3.692, 12.081], [2.366, 0.908, 12.361], [11.349, 5.005, 1.007], [4.758, 11.486, 12.909], [3.94, 5.453, 5.047], [7.62, 3.413, 9.503], [8.703, 4.962, 8.146], [2.304, 12.494, 9.917], [10.485, 0.7, 10.941], [7.128, 5.388, 6.446], [14.367, 9.359, 0.914], [9.28, 10.26, 8.422], [7.742, 1.407, 8.199], [6.666, 11.336, 1.694], [12.002, 3.112, 12.57], [2.987, 6.972, 11.81], [8.811, 7.867, 2.819], [12.598, 12.044, 9.383], [11.91, 7.086, 12.336], [8.898, 12.607, 8.907], [11.5, 0.756, 7.357], [12.358, 2.766, 4.077], [13.708, 7.268, 10.76], [3.469, 9.231, 5.268], [6.578, 1.823, 1.973], [1.248, 11.843, 13.386], [10.307, 1.206, 1.083], [6.355, 5.552, 1.888], [8.327, 3.372, 13.63], [0.956, 6.721, 6.389], [5.702, 8.74, 4.558], [4.179, 7.623, 8.29], [12.484, 4.514, 7.401], [8.811, 7.077, 13.442], [3.807, 1.769, 8.958], [10.198, 11.815, 12.288], [0.769, 5.023, 3.007], [9.677, 8.408, 4.883], [11.647, 7.014, 5.001], [7.582, 13.731, 4.638], [5.22, 1.85, 5.456], [12.134, 11.96, 2.178]], "Si": [[10.667, 12.883, 10.295], [0.955, 5.942, 11.644], [3.179, 7.205, 6.281], [5.786, 0.589, 8.987], [0.079, 2.86, 3.148], [12.527, 5.168, 13.439], [1.692, 4.991, 5.112], [12.186, 1.28, 2.366], [4.178, 1.659, 11.215], [11.834, 1.717, 9.387], [5.535, 13.983, 5.635], [13.16, 10.572, 3.685], [3.57, 5.064, 10.694], [10.501, 3.156, 14.296], [7.101, 1.531, 4.181], [0.052, 11.488, 6.121], [13.241, 13.955, 8.291]]}}, "structure_relaxed_by_dft": {"cubic_cell_side_angstrom": 14.414, "positions_angstrom": {"Se": [[3.903, 12.846, 4.725], [5.998, 0.28, 11.279], [6.265, 12.68, 14.228], [12.323, 10.958, 5.718], [4.294, 13.147, 2.403], [4.885, 5.525, 8.994], [7.266, 9.459, 7.967], [6.927, 10.367, 5.724], [6.384, 8.495, 11.044], [0.816, 10.041, 7.564], [8.648, 4.879, 4.755], [5.223, 8.463, 0.019], [2.908, 11.038, 8.073], [3.164, 1.649, 0.168], [2.364, 14.375, 1.599], [12.353, 10.782, 12.969], [0.527, 13.691, 6.769], [5.17, 3.668, 2.479], [5.633, 13.123, 7.771], [5.004, 6.162, 0.023], [11.746, 6.57, 7.388], [0.354, 5.289, 13.836], [1.403, 4.322, 10.234], [13.732, 12.748, 13.156], [9.072, 2.574, 4.98], [0.923, 11.477, 3.932], [9.755, 9.392, 1.217], [11.554, 3.901, 9.544], [12.182, 13.947, 3.666], [1.292, 2.981, 6.105], [5.887, 10.782, 10.971], [13.198, 8.638, 2.772], [1.802, 1.625, 4.175], [1.854, 7.955, 0.938], [1.819, 10.622, 11.288], [14.075, 1.071, 9.828], [8.943, 11.436, 2.034], [14.057, 1.882, 1.062], [8.619, 5.14, 12.11], [8.671, 8.393, 11.621], [3.759, 9.099, 1.775], [4.747, 3.679, 12.128], [2.342, 0.885, 12.44], [11.282, 5.07, 0.972], [4.768, 11.434, 12.935], [4.005, 5.534, 5.123], [7.496, 3.496, 9.629], [8.571, 5.148, 8.386], [2.404, 12.45, 9.855], [10.553, 0.594, 11.029], [7.191, 5.431, 6.496], [0.015, 9.371, 0.839], [9.389, 10.256, 8.357], [7.751, 1.533, 8.296], [6.634, 11.295, 1.711], [12.001, 3.182, 12.568], [2.981, 6.964, 11.905], [8.831, 7.863, 2.786], [12.695, 12.014, 9.391], [11.922, 7.168, 12.399], [8.969, 12.563, 8.966], [11.552, 0.72, 7.412], [12.524, 2.824, 4.061], [13.743, 7.359, 10.859], [3.414, 9.259, 5.238], [6.628, 1.869, 2.007], [1.357, 11.649, 13.319], [10.331, 1.287, 1.091], [6.347, 5.596, 1.938], [8.288, 3.397, 13.624], [0.913, 6.648, 6.343], [5.675, 8.812, 4.579], [4.065, 7.664, 8.36], [11.887, 4.175, 7.173], [8.742, 7.098, 13.544], [3.782, 1.75, 8.999], [10.312, 11.715, 12.306], [0.975, 4.972, 2.935], [9.711, 8.406, 4.86], [11.804, 7.218, 5.178], [7.658, 13.789, 4.631], [5.3, 1.879, 5.483], [12.078, 12.11, 2.143]], "Si": [[10.761, 12.822, 10.335], [0.92, 5.988, 11.74], [3.121, 7.252, 6.315], [5.802, 0.621, 9.022], [0.198, 2.826, 3.09], [12.518, 5.233, 13.474], [1.782, 4.952, 5.089], [12.234, 1.363, 2.333], [4.145, 1.636, 11.258], [11.88, 1.645, 9.469], [5.617, 14.044, 5.652], [13.197, 10.749, 3.602], [3.504, 5.06, 10.752], [10.47, 3.214, 14.278], [7.185, 1.571, 4.206], [0.077, 11.584, 6.048], [13.321, 13.956, 8.321]]}}, "run_times": ["melt and quench on a learned NEP in LAMMPS, and an anneal on PET-MAD-S 1.6, 6 runs (100 atoms): 799 to 1,347 s each on 4 vCPUs (AMD EPYC).", "r²SCAN+rVV10 relaxation in VASP, 6 runs (100 atoms): 389 to 868 s each on 16 vCPUs (AMD EPYC, Intel Xeon).", "r²SCAN response to a field in VASP, 4 runs (100 atoms): 1,480 to 4,126 s each on 16 vCPUs (AMD EPYC, Intel Xeon).", "r²SCAN+rVV10 force constants in VASP, 4 runs (100 atoms): 503 to 1,401 s each on 16 vCPUs (AMD EPYC).", "r²SCAN+rVV10 elastic constants in VASP, 6 runs (100 atoms): 699 to 1,281 s each on 16 vCPUs (AMD EPYC, Intel Xeon).", "HSE06 levels in VASP, 4 runs (100 atoms): 214 to 340 s each on 16 vCPUs (AMD EPYC).", "r²SCAN optical spectrum in VASP, 4 runs (100 atoms): 372 to 684 s each on 16 vCPUs (AMD EPYC, Intel Xeon)."]}